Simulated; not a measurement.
{"formula": "CsErZnTe3", "space_group": "Cmcm", "property": "relaxed structure and ground state", "method": {"name": "PBE+D3", "program": "our DFT code", "in_general": "The crystal is relaxed with density functional theory in our DFT code, a plane-wave PAW code, using PBE+D3, with spin. That is PBE, a GGA functional, with the D3(BJ) correction for dispersion forces. DFT starts from a learned potential's guess (PET-MAD or PET-OMat) where that lies near the starting structure, and from the starting structure too where the guess goes far. A few collinear magnetic orders are tried wherever a moment survives, and the relaxation keeps the starting symmetry unless such an order lowers it. All this is at 0 K, for perfectly ordered crystals, without zero-point energy, spin–orbit coupling or a Hubbard U.", "caveats": ["Holding 4f in the core can leave false steps in formation energy against La and Lu, which keep it in the valence. We haven't measured them in PBE+D3. A frozen 4f shell overstates the lanthanides' contraction. In our r²SCAN tests against measured cells, insulators' volumes were typically 2% too large with Pr or Nd and 1 to 2% too small with Dy to Tm, against 0.5% too large with Y, La or Lu.", "Spin–orbit coupling, which is left out, may narrow this gap. In our tests on 257 tellurides, pooled over methods from PBE and r²SCAN to hybrids and G₀W₀, it took 0.2 eV off the gap in the median, and up to 0.6.", "Our PAW files hold the 4f electrons of Er in the core, as those of a trivalent ion, so its 4f moments and levels are left out unless a method treats that shell by name."]}, "notes": ["Er is calculated as trivalent, with its 4f electrons held in the core, so their moment and levels are left out. Its PAW file is pslibrary's, regenerated by Quantum ESPRESSO 7.5's atomic code with an added f projector that was set by agreement with VASP.", "Holding 4f in the core can leave false steps in formation energy against La and Lu, which keep it in the valence. We haven't measured them in PBE+D3. A frozen 4f shell overstates the lanthanides' contraction. In our r²SCAN tests against measured cells, insulators' volumes were typically 2% too large with Pr or Nd and 1 to 2% too small with Dy to Tm, against 0.5% too large with Y, La or Lu."], "structure": {"cell": {"a": 4.334, "b": 16.724, "c": 11.472}, "sites": [["Cs", "4c", 0, 0.2537, 0.25], ["Er", "4a", 0, 0, 0], ["Zn", "4c", 0, 0.539, 0.25], ["Te", "4c", 0, 0.9395, 0.25], ["Te", "8f", 0, 0.3772, 0.5544]], "relaxed_in": "PBE+D3", "starting_structure": "a measured one from the Crystallography Open Database", "before_relaxation": {"space_group": "Cmcm", "cell": {"a": 4.36, "b": 16.706, "c": 11.534}, "sites": [["Cs", "4c", 0, 0.2552, 0.25], ["Er", "4a", 0, 0, 0], ["Zn", "4c", 0, 0.5398, 0.25], ["Te", "4c", 0, 0.9412, 0.25], ["Te", "8f", 0, 0.3779, 0.5552]]}}, "values": {"volume_Å3_per_atom": 34.65, "density_g_per_cm3": 5.98, "formation_energy_eV_per_atom": -1.067, "band_gap_eV": 1.33, "least_direct_gap_eV": 1.33, "magnetic_order_without_4f_moments": "none"}, "measured": ["Measured at 153 K: a = 4.360 Å, b = 16.706 Å and c = 11.534 Å (Yao et al., Inorganic Chemistry, 2004; COD 4312036). The relaxed volume is 1.0% smaller. In the measured cell, the relaxed fractional coordinates put every atom within 0.03 Å of its measured place."], "notes_on_the_results": {"notes": ["Relaxed CsErZnTe₃: space group Cmcm, 12 atoms in the primitive cell, 34.65 Å³ per atom, 5.98 g/cm³", "Neighbours: Cs has 8 Te (2 at 3.79, 4 at 3.81 and 2 at 4.06 Å). Er has 6 Te (2 at 3.04 and 4 at 3.05 Å) [ErTe₆ octahedron]. Zn has 4 Te (2 at 2.65 and 2 at 2.73 Å) [ZnTe₄ tetrahedron, angles 105 to 116°]. Te1 has 2 Zn at 2.73 Å (105° apart), 2 Er at 3.04 Å and 2 Cs at 3.79 Å. Te2 has 1 Zn at 2.65 Å, 2 Er at 3.05 Å and 3 Cs (2 at 3.81 and 1 at 4.06 Å). The shortest Er–Zn distance is 3.65 Å.", "Formation energy: −1.067 eV per atom, from bcc Cs (space group Im-3m), hcp Er (space group P6_3/mmc), hcp Zn (space group P6_3/mmc) and trigonal Te (space group P3_121).", "Magnetism: no moments survive from a start with parallel spins. Er's 4f moment is left out, since its 4f electrons are held in the core.", "Band gap (PBE+D3): 1.33 eV, direct, at Γ. Spin–orbit coupling, which is left out, may narrow this gap. In our tests on 257 tellurides, pooled over methods from PBE and r²SCAN to hybrids and G₀W₀, it took 0.2 eV off the gap in the median, and up to 0.6."]}, "run_times": {"this_calculation": ["Our DFT code, PBE+D3 single point, 2 runs (12 atoms): 16 s (120 k-points) and 48 s (24 k-points, spin-polarised) on 4 vCPUs.", "Our DFT code, PBE+D3 relaxation (12 atoms, 24 k-points, 12 steps): 65 s on 4 vCPUs (AMD EPYC).", "Our DFT code, PBE+D3 single point with band energies, 2 runs (12 atoms, 24 k-points): 9 s (bands at 8 k-points) and 24 s (bands at 49 k-points) on 4 vCPUs (AMD EPYC).", "s-dftd3, D3 dispersion energies at several volumes (12 atoms): 1 s on 4 vCPUs (Intel Xeon).", "Together these used 11 vCPU-minutes."]}}